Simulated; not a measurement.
{"property": "hyperfine couplings of a paramagnetic defect, as ESR and ENDOR would see them", "host": "α-Al₂O₃", "formula": "Al2O3", "defect": "C on a site of Al next to C on a site of Al", "symbol": "C_Al–C_Al", "charge": 3, "spin_S": "1/2", "method": "Every coupling is calculated by DFT, and not measured, in the plane-wave PAW program VASP 6.6.1 (a patched build), with the tensors as in Szász, Hornos, Marsman and Gali (Phys. Rev. B 88, 075202). Each is under its method's name: the screened hybrid HSE06; DD-PBE0, an unscreened hybrid with a share of 1/ε∞ = 0.322 of exact exchange (with ε∞ from r²SCAN in our DFT code); the meta-GGA r²SCAN; or the GGA PBEsol. With less exact exchange a trapped carrier tends to spread further. The cell has 190 sites, on r²SCAN's lattice from our DFT code, with the Γ point alone, a cutoff of 400 eV and the PAW files Al_GW, C and O. The starting structure and the spin came from an earlier search over sites, shapes and spins, in r²SCAN and HSE06 in our DFT code. HSE06 relaxed it at that spin, aiming at forces under 0.05 eV/Å. Each method was then made self-consistent at that one structure and spin, from HSE06's orbitals. The contact term includes VASP's perturbative term for the core's polarisation at C and O, which VASP finds with a GGA's potential in every method. It leaves out the frozen core's polarisation at Al. The calculation is scalar-relativistic, with no spin–orbit coupling, and so has no g shift and no orbital term. It has no vibrations either. Nuclear spins, moments and abundances are from EasySpin's table, after Stone (IAEA INDC(NDS)-0658 and 0650).", "lab_check": "For nuclei other than transition-metal guests' own, the method passed its check against 73 measured couplings of 45 centres: HSE06's median error in a coupling's size was 7%, with 65 within 30%. DD-PBE0's was 7%, r²SCAN's 10% and PBEsol's 19%. HSE06's median error in 16 measured quadrupole couplings' sizes was 8%, and 58 of 71 centres had the point group of their source's model. Signs weren't checked, and many of the measured values were read from abstracts or from others' tables. Another 8 measured centres have no finished calculation.", "known_error": "In tests in HSE06 on a few centres, the largest coupling of the atom with the most spin changed by up to 7% in a cell twice as large (5 centres, in SiC, AlN, Si₃N₄ and HfO₂), by up to 3% with a higher cutoff and finer grids (9 centres), and by under 1% when relaxed further (10). In the first two of those tests, weaker couplings changed by up to 11% and 6%. All of those were at the Γ point. For five more centres in smaller cells of InGaZnO₄, In₂O₃ and ZnO, three of them at a mean-value point, the higher cutoff and finer grids changed none by over 4%. In narrower gaps the spin reaches further, and the errors are larger: for Se⁺ in Si, in PBEsol, 512 sites on a mesh changed the nearest Si's coupling by about 20%, and a weaker one by over a factor of two. Each PAW file was tested on a few small radicals or free ions, against all-electron X2C in PySCF in the same functional, with the coupling's operator by our own code. Each isotope below has VASP's error in a for the worst test with s-like spin, and for the worst with pure p or d spin, whose a comes from polarisation alone, where there was such a test. Those errors are percentages of the all-electron HSE06 value, and a positive one lies on the side away from zero. With p or d spin, much of r²SCAN's and PBEsol's difference from HSE06 in a is this error in the core's treatment, so b and the atoms' spins compare the functionals more fairly. The field gradients weren't tested in that way. Quadrupole couplings of B, Zn, Ga, Ge and In may be somewhat off. Searching 61 defects again, with three times the random moves, found a lower state at 7 of their 183 stable charges (4%).", "definitions": "Couplings are for H = S·A·I, with the state's whole spin S, and include the sign of the isotope's magnetic moment. The isotropic part a is the contact term. The axial part b is half of the dipolar principal value of largest size, so an axial tensor has a + 2b along its axis and a − b across it. At g = 2, 28.0 MHz splits a line by 1 mT. Vzz is the electric field gradient's principal value of largest size, and η is |Vxx − Vyy|/|Vzz|. In the methods other than HSE06, b and Vzz are from the principal values whose axes lie nearest to HSE06's. An atom's spin is the net spin, in electrons, of all the space that is nearer to it than to any other atom, so a vacancy's is shared among its neighbours. The parts by angular momentum are those within its PAW sphere, which misses much of a diffuse orbital and can take in some of a neighbour's. Places are in Å from the defect's middle. They and the axes are in the Cartesian frame of the primitive cell below. A small v is a vacancy.", "notes": ["The quadrupole coupling of Al may be somewhat too small, through its PAW file."], "structure_in_HSE06": {"in_words": "One C lies 0.89 Å from a 6-fold site of Al, with 3 O at 1.27 to 1.31 Å. One C lies 0.85 Å from a 6-fold site of Al, with 3 O at 1.26 to 1.31 Å. Those two atoms are 3.55 Å apart.", "atoms_as_element_x_y_z_spin": ["C 0.00 -1.38 1.11 0.00", "C 0.00 1.38 -1.11 0.00", "O 0.63 0.29 -1.22 0.00", "O -0.63 -0.28 1.19 0.00", "O 1.30 -1.39 1.09 0.00", "O -1.30 1.39 -1.06 0.01", "O -0.65 -2.52 1.11 0.00", "O 0.64 2.53 -1.08 0.01", "O -0.81 2.71 1.25 0.78"]}, "spin_on_all_atoms_by_element": {"HSE06": {"Al": -0.02, "C": 0.0, "O": 1.02}, "DD-PBE0": {"Al": -0.02, "C": 0.0, "O": 1.02}, "r²SCAN": {"Al": -0.02, "C": 0.0, "O": 1.02}, "PBEsol": {"Al": -0.01, "C": 0.0, "O": 1.01}}, "isotopes": {"¹³C": {"I": "1/2", "γ/2π_MHz/T": 10.708, "natural_abundance_percent": 1.07, "tests_on_radicals": {"with s-like spin": {"all_electron_a_in_HSE06_MHz": 288, "VASP's_error_percent": {"HSE06": 1, "r²SCAN": 9, "PBEsol": 5}}, "with pure p spin": {"all_electron_a_in_HSE06_MHz": 83.2, "VASP's_error_percent": {"HSE06": 5, "r²SCAN": 40, "PBEsol": 19}}, "VASP's_error_in_b_in_HSE06_percent": 3}}, "¹⁷O": {"I": "5/2", "γ/2π_MHz/T": -5.774, "Q_barn": -0.0256, "natural_abundance_percent": 0.038, "tests_on_radicals": {"with s-like spin": {"all_electron_a_in_HSE06_MHz": -275, "VASP's_error_percent": {"HSE06": 3, "r²SCAN": 15, "PBEsol": 6}}, "with pure p spin": {"all_electron_a_in_HSE06_MHz": -58.8, "VASP's_error_percent": {"HSE06": 5, "r²SCAN": 69, "PBEsol": 19}}, "VASP's_error_in_b_in_HSE06_percent": 2}}, "²⁷Al": {"I": "5/2", "γ/2π_MHz/T": 11.103, "Q_barn": 0.1466, "natural_abundance_percent": 100.0, "tests_on_radicals": {"with s-like spin": {"all_electron_a_in_HSE06_MHz": 640, "VASP's_error_percent": {"HSE06": -1, "r²SCAN": -5, "PBEsol": 0}}, "with pure p spin": {"all_electron_a_in_HSE06_MHz": -118, "VASP's_error_percent": {"HSE06": 4, "r²SCAN": 11, "PBEsol": -4}}, "VASP's_error_in_b_in_HSE06_percent": 0}}}, "about_the_shells": "No symmetry was imposed on the runs. The approximate point group has those of the crystal's operations that keep the nearby atoms within 0.07 Å (0.2 Å in a flexible network, if its bonds match), and the main spins and their couplings within 15%, in HSE06 or on a mesh if one was run. Spins and tensors are averaged over it, since the supercell and its k-point often have less symmetry than the defect. Where they split like nuclei by more than that, the group found is too low. A shell is the nuclei of one element that lie about as far from the defect's middle and whose principal values match within about 5% of the largest, by symmetry or by chance. Its values are their mean, and its place, neighbours and axis are those of one of them. Only the defect's own atoms, those with the most spin and the most strongly coupled are given, and none that lies nearly as close to the defect's image in the next cell. The values are for one frozen structure, whose spin can be gathered on fewer atoms than ESR finds. A real centre that hops or tunnels between like distortions shows their average, and one on another of the host's sites may differ.", "approximate_point_group": "C1", "shells": [{"nucleus": "¹³C", "count": 1, "role": "the defect's own", "place_Å": "0.00 1.38 -1.11", "from_the_nearest_atom_with_the_most_spin_Å": 2.83, "neighbours": "3 O at 1.26 to 1.31 Å", "spin_on_each_atom": {"HSE06": 0.0, "DD-PBE0": 0.0, "r²SCAN": 0.0, "PBEsol": 0.0}, "isotropic_a_MHz": {"HSE06": -0.2, "DD-PBE0": -0.18, "r²SCAN": -0.21, "PBEsol": -0.32}, "core's_part_of_a_in_HSE06_MHz": -0.03, "axial_b_MHz": {"HSE06": 0.8, "DD-PBE0": 0.85, "r²SCAN": 0.72, "PBEsol": 0.57}, "principal_values_in_HSE06_MHz": [1.4, -1.06, -0.96], "axis_of_b_in_HSE06": "-0.24 0.49 0.84"}, {"nucleus": "¹³C", "count": 1, "role": "the defect's own", "place_Å": "0.00 -1.38 1.11", "from_the_nearest_atom_with_the_most_spin_Å": 4.17, "neighbours": "3 O at 1.27 to 1.31 Å", "spin_on_each_atom": {"HSE06": 0.0, "DD-PBE0": 0.0, "r²SCAN": 0.0, "PBEsol": 0.0}, "isotropic_a_MHz": {"HSE06": -0.04, "DD-PBE0": -0.04, "r²SCAN": -0.08, "PBEsol": -0.05}, "core's_part_of_a_in_HSE06_MHz": 0.01, "axial_b_MHz": {"HSE06": 0.23, "DD-PBE0": 0.23, "r²SCAN": 0.21, "PBEsol": 0.18}, "principal_values_in_HSE06_MHz": [0.41, -0.29, -0.24], "axis_of_b_in_HSE06": "-0.16 0.99 0.04"}, {"nucleus": "¹⁷O", "count": 1, "role": "the one with the most spin in HSE06", "place_Å": "-0.81 2.71 1.25", "neighbours": "3 Al at 1.89 to 1.99 Å", "spin_on_each_atom": {"HSE06": 0.779, "DD-PBE0": 0.822, "r²SCAN": 0.687, "PBEsol": 0.547}, "spin_in_its_sphere_in_HSE06": {"s": 0.012, "p": 0.641}, "isotropic_a_MHz": {"HSE06": -53.6, "DD-PBE0": -60.6, "r²SCAN": -91.1, "PBEsol": -25.2}, "core's_part_of_a_in_HSE06_MHz": 102, "axial_b_MHz": {"HSE06": -121, "DD-PBE0": -127, "r²SCAN": -108, "PBEsol": -84.1}, "principal_values_in_HSE06_MHz": [-296, 68.0, 67.6], "axis_of_b_in_HSE06": "-0.59 0.19 0.79", "quadrupole_coupling_eQVzz/h_MHz": {"HSE06": -12.3, "DD-PBE0": -13.2, "r²SCAN": -10.4, "PBEsol": -7.12}, "η_in_HSE06": 0.19}, {"nucleus": "¹⁷O", "count": 1, "place_Å": "-1.45 4.10 3.19", "from_the_nearest_atom_with_the_most_spin_Å": 2.47, "neighbours": "4 Al at 1.87 to 2.05 Å", "spin_on_each_atom": {"HSE06": 0.131, "DD-PBE0": 0.11, "r²SCAN": 0.154, "PBEsol": 0.157}, "spin_in_its_sphere_in_HSE06": {"s": 0.003, "p": 0.117}, "isotropic_a_MHz": {"HSE06": -18.6, "DD-PBE0": -19.7, "r²SCAN": -24.1, "PBEsol": -10.5}, "core's_part_of_a_in_HSE06_MHz": 19.1, "axial_b_MHz": {"HSE06": -23.1, "DD-PBE0": -19.8, "r²SCAN": -26.2, "PBEsol": -25.3}, "principal_values_in_HSE06_MHz": [-64.7, 4.55, 4.45], "axis_of_b_in_HSE06": "-0.17 0.60 0.78", "quadrupole_coupling_eQVzz/h_MHz": {"HSE06": 0.91, "DD-PBE0": 0.84, "r²SCAN": 1.02, "PBEsol": 0.97}, "η_in_HSE06": 0.87}, {"nucleus": "²⁷Al", "count": 1, "place_Å": "0.05 4.23 1.97", "from_the_nearest_atom_with_the_most_spin_Å": 1.89, "neighbours": "6 O at 1.83 to 2.00 Å", "spin_on_each_atom": {"HSE06": -0.008, "DD-PBE0": -0.009, "r²SCAN": -0.008, "PBEsol": -0.005}, "spin_in_its_sphere_in_HSE06": {"s": -0.003, "p": -0.005, "d": -0.002}, "isotropic_a_MHz": {"HSE06": -23.8, "DD-PBE0": -24.2, "r²SCAN": -21.4, "PBEsol": -17.4}, "axial_b_MHz": {"HSE06": 1.03, "DD-PBE0": 1.12, "r²SCAN": 0.73, "PBEsol": 0.53}, "principal_values_in_HSE06_MHz": [-25.1, -24.5, -21.7], "axis_of_b_in_HSE06": "0.34 0.82 0.45", "quadrupole_coupling_eQVzz/h_MHz": {"HSE06": -2.43, "DD-PBE0": -2.64, "r²SCAN": -2.03, "PBEsol": -1.93}, "η_in_HSE06": 0.65}, {"nucleus": "²⁷Al", "count": 1, "place_Å": "-2.40 2.80 0.22", "from_the_nearest_atom_with_the_most_spin_Å": 1.9, "neighbours": "6 O at 1.81 to 2.19 Å", "spin_on_each_atom": {"HSE06": -0.004, "DD-PBE0": -0.004, "r²SCAN": -0.005, "PBEsol": -0.003}, "spin_in_its_sphere_in_HSE06": {"s": -0.002, "p": -0.004}, "isotropic_a_MHz": {"HSE06": -17.9, "DD-PBE0": -18.5, "r²SCAN": -17.4, "PBEsol": -14.2}, "axial_b_MHz": {"HSE06": 1.12, "DD-PBE0": 1.15, "r²SCAN": 0.91, "PBEsol": 0.8}, "principal_values_in_HSE06_MHz": [-19.1, -18.9, -15.6], "axis_of_b_in_HSE06": "0.78 0.01 0.63", "quadrupole_coupling_eQVzz/h_MHz": {"HSE06": -5.43, "DD-PBE0": -5.59, "r²SCAN": -4.92, "PBEsol": -4.56}, "η_in_HSE06": 0.8}, {"nucleus": "¹⁷O", "count": 1, "place_Å": "1.48 1.41 1.22", "from_the_nearest_atom_with_the_most_spin_Å": 2.63, "neighbours": "3 Al at 1.80 to 1.84 Å", "spin_on_each_atom": {"HSE06": 0.027, "DD-PBE0": 0.022, "r²SCAN": 0.042, "PBEsol": 0.059}, "spin_in_its_sphere_in_HSE06": {"s": 0.001, "p": 0.024}, "isotropic_a_MHz": {"HSE06": -6.48, "DD-PBE0": -6.48, "r²SCAN": -9.21, "PBEsol": -6.64}, "core's_part_of_a_in_HSE06_MHz": 3.85, "axial_b_MHz": {"HSE06": -5.04, "DD-PBE0": -4.29, "r²SCAN": -7.47, "PBEsol": -9.55}, "principal_values_in_HSE06_MHz": [-16.6, -1.48, -1.4], "axis_of_b_in_HSE06": "0.92 -0.35 0.20", "quadrupole_coupling_eQVzz/h_MHz": {"HSE06": 3.83, "DD-PBE0": 3.82, "r²SCAN": 3.62, "PBEsol": 3.4}, "η_in_HSE06": 0.31}, {"nucleus": "²⁷Al", "count": 1, "place_Å": "0.12 1.42 2.45", "from_the_nearest_atom_with_the_most_spin_Å": 1.99, "neighbours": "5 O at 1.82 to 1.99 Å", "spin_on_each_atom": {"HSE06": -0.006, "DD-PBE0": -0.006, "r²SCAN": -0.006, "PBEsol": -0.004}, "spin_in_its_sphere_in_HSE06": {"s": -0.002, "p": -0.003, "d": -0.002}, "isotropic_a_MHz": {"HSE06": -13.3, "DD-PBE0": -13.5, "r²SCAN": -12.9, "PBEsol": -11.7}, "axial_b_MHz": {"HSE06": 0.98, "DD-PBE0": 1.05, "r²SCAN": 0.76, "PBEsol": 0.59}, "principal_values_in_HSE06_MHz": [-14.5, -14.2, -11.4], "axis_of_b_in_HSE06": "-0.40 0.76 -0.51", "quadrupole_coupling_eQVzz/h_MHz": {"HSE06": 8.09, "DD-PBE0": 8.18, "r²SCAN": 7.65, "PBEsol": 7.71}, "η_in_HSE06": 0.83}], "agreement_between_methods": {"about": "Each is against HSE06. The overlap is 1 − Σ|s − s′|/Σ(|s| + |s′|) over all atoms, and is 1 where their spins are the same. The counts and the mean are over the shells above that have a principal value of 5 MHz or more in HSE06, and the mean is of the changes' sizes, in the principal value whose axis lies nearest to that of HSE06's largest.", "DD-PBE0": {"overlap_of_the_atoms'_spins": 0.96, "shells_with_the_same_sign_of_a": "6 of 6", "same_strongest_shell": true, "mean_change_in_the_largest_principal_value_percent": 5}, "r²SCAN": {"overlap_of_the_atoms'_spins": 0.91, "shells_with_the_same_sign_of_a": "6 of 6", "same_strongest_shell": true, "mean_change_in_the_largest_principal_value_percent": 14}, "PBEsol": {"overlap_of_the_atoms'_spins": 0.77, "shells_with_the_same_sign_of_a": "6 of 6", "same_strongest_shell": true, "mean_change_in_the_largest_principal_value_percent": 27}}, "host_crystal": {"space_group": "R-3c", "primitive_cell_Å": ["-4.7596 0.0000 0.0000", "2.3798 -4.1219 0.0000", "-2.3798 1.3740 4.3321"], "supercell_matrix": [[-2, -3, -1], [0, 2, -1], [3, 0, -1]], "nearest_image_Å": 12.7}, "run_times": ["a rough start in PBEsol or PBEsol+U, an HSE06 relaxation, and the couplings in HSE06 and then in the three other methods, in VASP (190 atoms): 5,080 s on 16 vCPUs (AMD EPYC)."]}